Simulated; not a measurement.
{"material": "amorphous SiO₂/largely crystalline HfO₂ with an oxide layer of 75% Y and 25% Ta", "family": "dipole layers between amorphous silica and largely crystalline hafnia", "design": {"dopant": "Y", "codopant": "Ta", "share": 25}, "added_cations_1e14_per_cm2": {"Ta": 1.81, "Y": 5.44}, "method": "Learned potentials made this structure. NEP89 quenched the two films, and PET-MAD relaxed them, and then, with every mass set to 25 u, melted the middle of the stack at 5000 K, held it at 3200 K for 4.5 ps, cooled it to 1400 K in 9 ps and then to 100 K, and relaxed it. r²SCAN at 500 eV (PAW, Γ point, dipole correction) then relaxed it for up to 12 steps, towards 0.12 eV/Å. Atoms tagged 0 stayed where the potentials put them, and those tagged 2 moved as one body. The undoped stacks' and crystalline oxides' values were calculated beforehand in the DFT code, with the same PAW files. A threshold shift is the vacuum step of a blank, which is the same stack with a layer of HfO₂, less this stack's.", "check_against_measurements": "This method missed its check: for six elements, differences between mean shifts were 0.32 V off, where 0.25 was allowed and predicting no change gives 0.44. That supports a large change's direction, and not its size. The other quantities are unchecked. Measured with Y alone, in other stacks: −0.14 V for 0.1 nm of its oxide, and −0.22 V for 0.7 nm (Zheng et al., IEEE Transactions on Electron Devices, 2022).", "limits": "There is no silicon channel, gate metal or fixed charge, and the layer was put at the interface by hand. The potentials have no explicit long-range electrostatics. PET-MAD's energies favour large dipoles more than r²SCAN's do, so it probably exaggerates differences between layers. The slab's free faces can set its gap. The melt's height is fixed by an assumed volume for each oxide, which the added thickness mostly repeats.", "note": "This is one small glass. Its step scatters from glass to glass by 0.6 to 1.2 V, depending on the layer, so only the mean of many is a prediction. A state's shares are as the DFT code divides it among the atoms, and another division would give other shares.", "zero_of_the_shifts": "The blank only adds HfO₂ to HfO₂, which should shift nothing, yet its vacuum step lies 0.26 ± 0.05 V from that of the stack with no layer, for an unknown cause. So the zero of these shifts is unsure by about that much, and those from the blank were mostly more negative than the measured ones. This layer's mean shift is negative from the blank and positive from the stack with no layer, so the calculation doesn't show which way it moves a threshold.", "threshold_shift_of_all_cells_V": {"mean": -0.205, "standard_error": 0.072, "cells": 128, "mean_from_the_stack_with_no_layer": 0.06}, "r2SCAN": {"vacuum_step_hafnia_less_silica_eV": -0.95, "slab_gap_eV": 4.26, "highest_filled_state_shares": {"Si": 0.0, "O": 0.95, "Hf": 0.04, "Y": 0.0, "Ta": 0.0}, "lowest_empty_state_shares": {"Si": 0.0, "O": 0.38, "Hf": 0.1, "Y": 0.01, "Ta": 0.51}, "threshold_shift_V": -0.828, "largest_force_left_eV_per_angstrom": 0.079, "dopants": {"Ta": {"effective_coordination_number": 5.42, "oxygen_bond_angstrom": 1.964, "share_of_its_oxygens_on_Si": 0.0, "share_of_its_oxygens_on_Hf": 0.9}, "Y": {"effective_coordination_number": 4.96, "oxygen_bond_angstrom": 2.26, "share_of_its_oxygens_on_Si": 0.67, "share_of_its_oxygens_on_Hf": 0.38}}, "Si_O_Si_bridges": 41, "oxygens_on_one_Si": 14, "O_O_bonds": 0}, "structure_from_the_learned_potentials": {"cell_angstrom": [10.5, 10.5, 29.0], "elements": "Si O O Si O O O O O O O O O O Si O O O O Si O Si O Si O O O Si O O Si O Si Si O O O O O Si O O Si Si Si Si Si O O O O O O Si Si O O O Si Si Si Si O O O O O O Si Si O O O O O Hf O O Hf Hf O O O Hf Hf O Hf O Hf O O Hf O O O O O O O O O O Hf Hf O Hf O Hf Hf Hf O O Hf O O O O O O O O Hf O O O O O O Hf O O Hf O Hf Hf O Hf O Hf Hf Hf O O O O O O Y Ta O O O O O O Y Y Ta Y O O O Y O Y O", "tags": "0110000011001011011111110101001001100110111010111110011011000011000001101222211212122212221112222212212111211111211122111211212112221111222121221111111111111111111111", "positions_angstrom": [[5.218, 5.362, 7.841], [4.508, 7.256, 11.584], [7.994, 5.489, 9.707], [4.324, 3.213, 5.952], [1.137, 1.319, 5.768], [6.629, 0.207, 5.971], [0.399, 10.289, 7.922], [4.559, 6.758, 7.282], [3.784, 3.293, 9.649], [1.276, 7.848, 14.807], [2.836, 3.386, 5.311], [2.194, 7.564, 6.498], [0.988, 8.187, 9.676], [7.838, 1.337, 8.088], [2.454, 2.458, 9.058], [10.472, 5.775, 9.886], [4.456, 1.588, 6.081], [9.105, 9.341, 9.65], [7.114, 10.352, 14.624], [2.875, 8.13, 14.624], [5.44, 5.411, 9.431], [3.968, 10.225, 9.165], [2.764, 0.88, 9.095], [6.454, 4.084, 13.292], [0.028, 6.51, 5.35], [10.284, 10.433, 11.795], [10.154, 7.907, 7.503], [1.273, 6.683, 10.227], [5.563, 3.87, 5.076], [4.366, 4.037, 7.375], [2.82, 4.292, 10.506], [4.326, 9.26, 6.13], [7.028, 4.199, 5.778], [9.367, 4.98, 8.996], [1.79, 6.918, 11.772], [3.38, 8.829, 8.494], [7.637, 2.713, 5.986], [4.34, 10.102, 10.715], [2.218, 1.951, 13.855], [1.472, 2.885, 6.047], [6.405, 4.787, 11.814], [7.601, 9.91, 11.896], [0.073, 8.952, 15.08], [0.607, 7.782, 6.18], [3.318, 6.473, 12.266], [0.201, 0.11, 6.301], [8.906, 10.272, 10.99], [5.847, 2.559, 13.345], [3.287, 4.787, 12.012], [8.028, 3.86, 13.657], [0.687, 10.281, 14.378], [1.792, 2.91, 7.638], [9.182, 0.542, 5.99], [6.669, 4.707, 10.228], [8.142, 2.286, 9.361], [9.522, 5.233, 7.4], [6.831, 3.148, 9.782], [1.583, 3.154, 10.338], [10.381, 8.952, 8.736], [7.81, 1.194, 6.486], [5.103, 0.162, 6.523], [3.623, 8.076, 7.069], [9.356, 3.347, 9.116], [8.524, 1.355, 10.625], [5.194, 0.178, 8.13], [0.514, 9.245, 5.466], [6.644, 5.122, 7.073], [0.252, 3.848, 5.574], [9.777, 5.136, 5.812], [7.499, 8.812, 14.893], [2.477, 5.682, 9.692], [8.309, 4.967, 5.09], [8.953, 2.049, 18.294], [5.365, 8.369, 22.099], [5.366, 5.65, 21.914], [1.868, 6.904, 23.496], [1.867, 5.65, 21.914], [0.084, 1.799, 20.214], [8.857, 5.943, 19.801], [5.363, 1.649, 23.488], [5.384, 9.72, 18.267], [3.613, 0.356, 23.852], [8.867, 7.248, 18.234], [7.114, 9.486, 22.385], [0.115, 4.241, 22.402], [1.862, 3.124, 22.106], [3.761, 8.537, 18.32], [7.112, 2.796, 23.922], [8.862, 1.649, 23.49], [8.865, 3.127, 22.109], [0.074, 9.343, 16.619], [3.734, 3.099, 18.282], [5.479, 2.001, 18.207], [7.114, 8.05, 23.918], [1.858, 0.4, 21.901], [8.869, 5.655, 21.921], [8.862, 0.402, 21.902], [1.867, 8.371, 22.098], [2.596, 5.0, 15.563], [0.113, 2.795, 23.924], [5.363, 0.398, 21.9], [9.092, 8.536, 14.556], [3.615, 4.239, 22.395], [1.854, 0.465, 19.765], [0.2, 4.421, 20.283], [5.301, 5.832, 19.71], [3.616, 8.052, 23.917], [1.832, 5.826, 19.796], [7.109, 3.24, 18.479], [8.972, 3.806, 15.475], [1.343, 1.663, 18.122], [3.603, 4.527, 20.22], [5.366, 6.902, 23.497], [7.039, 7.015, 19.952], [5.382, 7.133, 17.99], [3.67, 9.737, 20.212], [7.112, 0.354, 23.857], [3.618, 5.607, 23.869], [9.496, 1.984, 14.844], [7.059, 9.739, 20.247], [5.261, 4.498, 18.179], [3.616, 9.487, 22.381], [7.062, 4.517, 20.149], [7.374, 3.648, 16.516], [7.116, 5.607, 23.875], [3.461, 6.765, 13.885], [8.866, 8.373, 22.107], [0.098, 9.743, 20.185], [8.793, 0.614, 19.829], [5.365, 3.123, 22.103], [0.123, 5.608, 23.878], [1.862, 1.649, 23.489], [9.093, 4.494, 18.424], [5.382, 0.624, 19.768], [7.141, 8.445, 18.476], [0.166, 7.003, 20.032], [0.117, 9.489, 22.383], [0.11, 0.354, 23.858], [8.868, 6.906, 23.503], [10.487, 8.507, 18.466], [7.115, 4.241, 22.4], [1.797, 4.338, 18.307], [3.613, 2.796, 23.918], [0.12, 8.052, 23.917], [3.483, 7.039, 19.659], [1.317, 6.792, 17.75], [3.308, 9.331, 13.596], [1.785, 0.246, 12.608], [1.103, 5.306, 16.536], [3.29, 2.504, 16.428], [1.96, 9.449, 18.37], [3.511, 1.724, 19.756], [3.665, 8.134, 16.075], [7.091, 8.23, 16.368], [5.556, 4.905, 14.376], [1.082, 1.477, 15.799], [3.782, 3.309, 14.508], [0.046, 3.076, 18.778], [5.447, 9.027, 12.291], [8.75, 9.748, 18.378], [6.435, 7.893, 14.018], [7.125, 1.77, 20.027], [5.458, 6.732, 15.691], [0.255, 3.444, 16.64], [7.903, 1.36, 13.41], [10.093, 5.55, 15.467]]}, "structure_after_r2SCAN": {"cell_angstrom": [10.5, 10.5, 29.0], "elements": "Si O O Si O O O O O O O O O O Si O O O O Si O Si O Si O O O Si O O Si O Si Si O O O O O Si O O Si Si Si Si Si O O O O O O Si Si O O O Si Si Si Si O O O O O O Si Si O O O O O Hf O O Hf Hf O O O Hf Hf O Hf O Hf O O Hf O O O O O O O O O O Hf Hf O Hf O Hf Hf Hf O O Hf O O O O O O O O Hf O O O O O O Hf O O Hf O Hf Hf O Hf O Hf Hf Hf O O O O O O Y Ta O O O O O O Y Y Ta Y O O O Y O Y O", "tags": "0110000011001011011111110101001001100110111010111110011011000011000001101222211212122212221112222212212111211111211122111211212112221111222121221111111111111111111111", "positions_angstrom": [[5.218, 5.362, 7.841], [4.514, 7.212, 11.38], [7.976, 5.483, 9.674], [4.324, 3.213, 5.952], [1.137, 1.319, 5.768], [6.629, 0.207, 5.971], [0.399, 10.289, 7.922], [4.559, 6.758, 7.282], [3.768, 3.211, 9.588], [1.236, 7.542, 14.456], [2.836, 3.386, 5.311], [2.194, 7.564, 6.498], [0.986, 8.18, 9.669], [7.838, 1.337, 8.088], [2.42, 2.402, 9.036], [10.452, 5.769, 9.875], [4.456, 1.588, 6.081], [8.999, 9.29, 9.484], [6.902, 9.998, 14.303], [2.822, 7.918, 14.402], [5.418, 5.385, 9.425], [3.95, 10.224, 9.149], [2.709, 0.827, 9.054], [6.439, 3.871, 13.138], [0.028, 6.51, 5.35], [10.357, 10.28, 11.463], [10.154, 7.907, 7.503], [1.272, 6.652, 10.163], [5.563, 3.87, 5.076], [4.366, 4.037, 7.375], [2.801, 4.249, 10.39], [4.326, 9.26, 6.13], [7.028, 4.199, 5.778], [9.355, 4.968, 8.988], [1.837, 6.854, 11.684], [3.38, 8.829, 8.494], [7.637, 2.713, 5.986], [4.216, 10.109, 10.726], [2.217, 1.657, 13.472], [1.472, 2.885, 6.047], [6.402, 4.743, 11.766], [7.606, 9.803, 11.734], [0.026, 8.65, 14.71], [0.607, 7.782, 6.18], [3.38, 6.383, 12.091], [0.201, 0.11, 6.301], [8.892, 10.205, 10.836], [5.793, 2.365, 13.048], [3.33, 4.716, 11.862], [7.994, 3.605, 13.509], [0.69, 9.959, 14.025], [1.792, 2.91, 7.638], [9.182, 0.542, 5.99], [6.663, 4.687, 10.19], [8.141, 2.278, 9.358], [9.522, 5.233, 7.4], [6.821, 3.134, 9.734], [1.552, 3.135, 10.273], [10.381, 8.952, 8.736], [7.81, 1.194, 6.486], [5.103, 0.162, 6.523], [3.623, 8.076, 7.069], [9.353, 3.339, 9.122], [8.497, 1.316, 10.608], [5.194, 0.178, 8.13], [0.514, 9.245, 5.466], [6.644, 5.122, 7.073], [0.252, 3.848, 5.574], [9.777, 5.136, 5.812], [7.442, 8.492, 14.565], [2.45, 5.64, 9.574], [8.309, 4.967, 5.09], [8.87, 1.59, 17.917], [5.25, 7.826, 21.701], [5.251, 5.107, 21.517], [1.753, 6.361, 23.099], [1.752, 5.108, 21.517], [-0.001, 1.29, 19.804], [8.754, 5.411, 19.374], [5.248, 1.106, 23.09], [5.273, 9.214, 17.908], [3.498, -0.187, 23.455], [8.765, 6.769, 17.861], [6.999, 8.944, 21.987], [0.0, 3.699, 22.005], [1.747, 2.581, 21.708], [3.634, 8.053, 18.014], [6.996, 2.253, 23.524], [8.747, 1.106, 23.093], [8.75, 2.584, 21.712], [-0.022, 8.935, 16.266], [3.597, 2.606, 17.968], [5.314, 1.473, 17.836], [6.999, 7.508, 23.521], [1.743, -0.143, 21.504], [8.754, 5.112, 21.523], [8.746, -0.141, 21.504], [1.752, 7.828, 21.701], [2.493, 4.67, 15.118], [-0.003, 2.252, 23.526], [5.248, -0.145, 21.503], [9.029, 8.299, 14.17], [3.5, 3.696, 21.997], [1.742, -0.004, 19.394], [0.047, 3.908, 19.868], [5.211, 5.32, 19.33], [3.501, 7.509, 23.52], [1.736, 5.364, 19.436], [6.93, 2.686, 18.08], [8.901, 3.416, 15.343], [1.356, 1.278, 17.763], [3.492, 3.989, 19.832], [5.25, 6.36, 23.1], [6.943, 6.483, 19.572], [5.282, 6.646, 17.624], [3.56, 9.215, 19.841], [6.996, -0.189, 23.46], [3.503, 5.064, 23.472], [9.441, 1.65, 14.577], [6.958, 9.216, 19.867], [5.155, 3.974, 17.83], [3.501, 8.944, 21.983], [7.011, 3.985, 19.734], [7.19, 2.993, 16.128], [7.001, 5.065, 23.477], [3.549, 6.596, 13.709], [8.751, 7.83, 21.709], [-0.016, 9.236, 19.803], [8.703, 0.126, 19.443], [5.25, 2.58, 21.706], [0.008, 5.065, 23.48], [1.746, 1.106, 23.092], [9.044, 4.057, 17.862], [5.264, 0.102, 19.392], [7.042, 7.961, 18.131], [0.053, 6.489, 19.639], [0.002, 8.946, 21.985], [-0.005, -0.189, 23.46], [8.753, 6.363, 23.105], [10.385, 8.037, 18.079], [6.999, 3.698, 22.002], [1.723, 3.935, 17.935], [3.498, 2.254, 23.521], [0.005, 7.509, 23.519], [3.407, 6.516, 19.333], [1.312, 6.399, 17.4], [3.307, 9.128, 13.424], [1.871, -0.04, 12.235], [1.058, 4.917, 16.188], [3.206, 2.151, 16.05], [1.847, 9.003, 18.02], [3.415, 1.207, 19.436], [3.561, 7.889, 15.856], [7.052, 7.876, 16.025], [5.511, 4.607, 14.243], [1.119, 1.155, 15.391], [3.747, 3.014, 14.179], [-0.04, 2.605, 18.369], [5.466, 8.94, 12.196], [8.644, 9.275, 18.002], [6.428, 7.552, 13.669], [7.01, 1.238, 19.616], [5.358, 6.474, 15.35], [0.262, 3.034, 16.279], [7.781, 1.146, 13.264], [9.999, 5.189, 15.22]]}, "run_times": ["melt and quench of 2 cells with the learned potential PET-MAD, 64 runs (166 atoms): 3,038 to 5,411 s each on 4 vCPUs (AMD EPYC).", "r²SCAN relaxation, 128 runs (166 atoms): 117 to 782 s each on 16 vCPUs (AMD EPYC, Intel Xeon).", "HSE06 single point, 4 runs (166 atoms): 373 to 841 s each on 16 vCPUs (AMD EPYC, Intel Xeon)."]}